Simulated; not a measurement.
{"formula": "CuGaO2", "space_group": "R-3m", "property": "point defect", "of": {"defect": "F on O's site"}, "method": {"name": "r²SCAN supercell at one k-point, searched from several starting structures in PBEsol, corrected for its size, and set against HSE06's band edges", "program": "VASP 6.6.1, with our DFT code for the band edges and the permittivity, and pydefect 0.10.1 for the correction", "known_error": "Twenty donors' levels were 0.15 eV from measured ones on average, but the seven deeper than 0.1 eV were 0.4 off and the worst 1.4; formation energies were 0.5 eV off for Schottky and Frenkel pairs, nearly all in halides, and a like calculation of neutral oxygen vacancies was 0.8 eV off."}, "notes": ["Charges from +1 to −1 were calculated, in a supercell of 80 atoms whose images lie 10.3 Å apart. There, at one mean-value k-point, away from Γ, VASP relaxed nine defect structures with PBEsol, and then, with r²SCAN, the best at each charge that the defect held. A relaxation stops, often at its first step in the second functional, once it is predicted to gain under 4 meV more in the first or 8 meV in the second, and that gain is counted. One that runs out of steps may have up to 50 meV left. The size correction (after Kumagai and Oba) uses a static permittivity of 6.9 to 11.3 by axis.", "F₂ and O₂ are taken as no richer than at 1000 K and 1 bar, and all else is at 0 K.", "The remaining notes are on the crystal's structure and ground state.", "r²SCAN puts Cu's and Ag's filled d levels too high, so such a compound's gap is typically 0.8 to 1.5 eV too narrow, and can close."], "caution": "Some of these results are doubtful; see the notes after them.", "structure": {"cell": {"a": 2.966, "c": 17.149}, "sites": [["Cu", "3a", 0, 0, 0], ["Ga", "3b", 0, 0, 0.5], ["O", "6c", 0, 0, 0.1079]], "relaxed_in": "r²SCAN", "starting_structure": "a calculated one from the Materials Project"}, "values": {"host_band_gap_eV": 2.45, "stable_charges": [1, 0], "transition_levels": [{"charges": "+1/0", "above_valence_band_eV": 2.38, "below_conduction_band_eV": 0.07, "kind": "shallow donor"}], "formation_energy_with_fermi_level_at_valence_band_top_eV": {"+1": 0.27, "0": 2.65, "-1": 5.66}, "formation_energy_with_fermi_level_in_mid_gap_eV": 1.5, "growth_for_these_energies": {"favours_the_defect": "most", "chemical_potentials_from_elements_at_0_K_eV": {"F": -2.95, "O": -1.64}, "in_equilibrium_with": ["elemental Cu", "solid Ga₂O₃ from the Materials Project", "solid GaF₃ from the Materials Project"]}}, "ground_state": {"method": "r²SCAN", "program": "our DFT code", "energy_above_hull_meV_per_atom": 0, "magnetic_order": "none"}, "notes_on_the_results": {"notes": ["Aligned by the mean electrostatic potential, HSE06's valence-band top lies 0.83 eV below r²SCAN's, and its conduction-band bottom 0.31 eV above r²SCAN's, whose gap is 1.31 eV with the supercell's settings. Unless it is said below, a deep level stays put while those edges move, so its depth changes by that edge's shift.", "The level (+1/0) is shallow: no deeper state of its electron was found by a search that began in PBEsol, and a hydrogen-like model with a calculated band mass of 0.49 free-electron masses binds it by roughly 0.072 eV. No negative state was found to be stable in the gap (though the crossing (+1/−1) lies only 0.24 eV inside the conduction band).", "At a charge of +1, it has 1 Cu at 1.90 Å and 3 Ga at 2.14 Å, where O had 1 Cu at 1.85 Å and 3 Ga at 1.99 Å.", "At a charge of −1 it or the atoms near it can rearrange, but the best such structure that was found misses being stable by 0.56 eV where it comes nearest: it has 2 Ga at 2.01 Å and 1 Cu at 2.16 Å, where O had 1 Cu at 1.85 Å and 3 Ga at 1.99 Å (of which 1 Ga is now 2.60 Å away), and lies 0.8 Å off the site, and one Cu atom has moved 0.8 Å off its site.", "At a charge of −1 the extra electrons spread widely from each of the search's usual starting structures that settled in PBEsol, whose conduction band lies too low. So four distorted starting structures were relaxed again at a k-point where that band lies 0.83 eV higher. The lowest structure that kept those electrons localised was relaxed in r²SCAN at the usual k-point, and kept them there too.", "Only the nearest neighbours are listed, so longer bonds may be left out. HSE06 often makes so wide a gap too narrow, by a few tenths of an eV or, in the widest, by over 2 eV, so levels may lie further from one edge or both than is given, and one just inside the true gap may be missed. The edges' error also passes into the formation energies of charged states, and of those with a shallow or localised carrier."]}, "run_times": {"this_property": ["Our DFT code, r²SCAN single point (4 atoms, 256 k-points): 2 s on 4 vCPUs (AMD EPYC).", "Our DFT code, HSE06 single point with band energies (4 atoms, 432 k-points, bands at 2 k-points): 19 s on 16 vCPUs (AMD EPYC).", "Our DFT code, r²SCAN single point with band energies (4 atoms, 400 k-points, bands at 4 k-points): 3 s on 4 vCPUs (AMD EPYC).", "Our DFT code, r²SCAN DFPT Γ-point phonons, permittivity and Born charges with their ground state (4 atoms, 432 k-points, further k-points of its own for the field's response): 21 s on 4 vCPUs (AMD EPYC).", "pydefect, finite-size charge corrections, 9 runs: 2 to 4 s each on 4 vCPUs (AMD EPYC), summing to 27 s.", "Its runs, timed or not, include those on the perfect crystal, and any on an element, but not those behind its hull of competing phases."]}}